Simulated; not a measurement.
{"formula": "NaTlBeCl4", "space_group": "P2_1/m", "property": "Bader charges", "method": {"name": "r²SCAN+rVV10, with Bader's analysis of the density", "program": "our DFT code", "known_error": "In our tests on over 100 crystals, our DFT code's and VASP's mean charges of an element differed by 0.01 e in the median, and by about 0.3 e at most, in perchlorates, where our DFT code's match a calculation with all the electrons."}, "notes": ["A Bader charge is not an oxidation state: in a salt it's usually smaller, and in an alloy it also counts how the atoms share the space.", "Our own script averages the atoms' charges, and gives any maximum of the density on a bond between two like atoms of a non-metal or metalloid to those atoms.", "The values leave out spin–orbit coupling.", "The remaining notes are on the crystal's structure and ground state.", "Without spin–orbit coupling, the gap in r²SCAN+rVV10 of a halide of Tl or Pb is typically about 10% too narrow.", "With spin–orbit coupling a gap in r²SCAN+rVV10 is usually too narrow, so it needn't be nearer the real one than the gap without."], "values": {"mean_charges_e": {"Na": 0.89, "Tl": 0.79, "Be": 1.72, "Cl": -0.85}, "mean_basin_volumes_Å3": {"Na": 9.5, "Tl": 30.9, "Be": 1.8, "Cl": 31.0}}, "structure": {"cell": {"a": 6.234, "b": 6.651, "c": 8.513, "beta": 109.52}, "sites": [["Na", "2e", 0.2226, 0.25, 0.0484], ["Tl", "2e", 0.2766, 0.25, 0.5754], ["Be", "2e", 0.7968, 0.25, 0.187], ["Cl", "2e", 0.5958, 0.25, 0.9466], ["Cl", "2e", 0.6131, 0.25, 0.3438], ["Cl", "4f", -0.0047, 0.5062, 0.7693]], "relaxed_in": "r²SCAN+rVV10", "starting_structure": "a calculated one from the Alexandria database"}, "ground_state": {"method": "r²SCAN+rVV10", "program": "our DFT code", "energy_above_hull_meV_per_atom": 7, "magnetic_order": "none"}, "run_times": {"this_property": ["Our DFT code, r²SCAN+rVV10 single point with Bader charges (14 atoms, 120 k-points): 8 s on 16 vCPUs (Intel Xeon)."]}}